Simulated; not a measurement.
{"formula": "AgCu3O2", "space_group": "R-3m", "property": "point defect", "of": {"defect": "N on O's site"}, "method": {"name": "HSE06 supercell at one k-point, with the atoms held where r²SCAN left them after a search in PBEsol, and corrected for its size", "program": "VASP 6.6.1, with our DFT code for the band gap and the permittivities, and pydefect 0.10.1 for the correction"}, "notes": ["Charges from +3 to −1 were calculated, in a supercell of 54 atoms whose images lie 9.8 Å apart. There, at one mean-value k-point, away from Γ, VASP relaxed 14 defect structures with PBEsol, and then, with r²SCAN, the best at each charge that the defect held. A relaxation stops, often at its first step in the second functional, once it is predicted to gain under 4 meV more in the first or 8 meV in the second, and that gain is counted. One that runs out of steps may have up to 50 meV left. The size correction (after Kumagai and Oba) uses a static permittivity of 7.6 to 10.5 by axis.", "Each charge's spin was chosen at a k-point that splits degenerate levels, and in PBEsol unless another came close there, so a higher one may be the true one. Only the nearest neighbours are listed, so longer bonds may be left out.", "The remaining notes are on the crystal's structure and ground state.", "r²SCAN binds monovalent Cu in oxides too weakly against divalent Cu and the metal, by about 0.1 eV for each Cu atom in our test against measurement. So it makes Cu₂O unstable against CuO and Cu, though the real one is stable.", "r²SCAN puts Cu's and Ag's filled d levels too high, so such a compound's gap is typically 0.8 to 1.5 eV too narrow, and can close."], "caution": "Some of these results are doubtful; see the notes after them.", "values": {"host_band_gap_eV": 1.95, "stable_charges": [0, -1], "further_charges_may_be_stable": true, "transition_levels": [{"charges": "0/-1", "above_valence_band_eV": 0.64, "below_conduction_band_eV": 1.31}]}, "structure": {"cell": {"a": 5.671, "c": 9.123}, "sites": [["Ag", "3a", 0, 0, 0], ["Cu", "9e", 0.5, 0, 0], ["O", "6c", 0, 0, 0.2457]], "relaxed_in": "r²SCAN", "starting_structure": "a calculated one from the Open Quantum Materials Database"}, "ground_state": {"method": "r²SCAN", "program": "our DFT code", "energy_above_hull_meV_per_atom": 77, "magnetic_order": "none"}, "notes_on_the_results": {"notes": ["VASP then ran HSE06 on three of the defect's structures and on the perfect cell, with the atoms held. Those are the states that were stable in r²SCAN or might become so, and the hybrid hasn't tested any other charge. The valence-band top is the perfect cell's highest level, moved by r²SCAN's step from its k-point to the true top, and the gap of 1.9 eV is HSE06's by our DFT code.", "A carrier is widely spread in the hybrid. In so small a cell its exchange with itself and the size correction then make its level too deep, so that isn't settled.", "A charge of +1 isn't counted, since its last carriers are probably the band's own, which only so small a cell holds near the defect.", "As the Fermi level rises through the gap, the defect's charge seems to go from +1 to 0, then −1. (+1/0) isn't settled, and came out 0.07 eV above the valence-band top and 1.88 eV below the conduction-band bottom. (0/−1) lies 0.64 eV above the valence-band top and 1.31 eV below the conduction-band bottom.", "Counting from the valence-band top, the study from r²SCAN's energies, in the same gap, has (0/−1) at 1.00 eV. Not all of that study's levels are settled.", "At a charge of −1, it has 3 Cu at 1.81 Å and 1 Ag at 2.10 Å, where O had 3 Cu at 1.82 Å and 1 Ag at 2.24 Å. At a charge of 0, with one unpaired electron and 35% of the atoms' spin on one N and one Ag, it has 3 Cu at 1.80 Å and 1 Ag at 2.09 Å, where O had 3 Cu at 1.82 Å and 1 Ag at 2.24 Å. At a charge of +1, with two unpaired electrons and 38% of the atoms' spin on one N, two Cu and one Ag, it has 3 Cu at 1.80 Å and 1 Ag at 2.09 Å, where O had 3 Cu at 1.82 Å and 1 Ag at 2.24 Å.", "At a charge of +1 a carrier has a wide orbital, which in so small a cell gains up to 0.17 eV too much by exchange with itself, so it may be bound that much less.", "The remaining notes are on the crystal's structure and ground state.", "The crystal's relaxation moved far from the starting structure."], "on_the_method": {"known_error": "Only two deep acceptors' levels were checked, which were 0.06 and 0.13 eV deeper than measured."}}, "run_times": {"this_property": ["Our DFT code, r²SCAN single point (6 atoms, 5×5×5 k-mesh): 5 s on 4 vCPUs (Intel Xeon).", "Our DFT code, HSE06 single point with band energies (6 atoms, 175 k-points, bands at 4 k-points): 43 s on 16 vCPUs (AMD EPYC).", "Our DFT code, r²SCAN single point with band energies (6 atoms, 200 k-points, bands at 4 k-points): 5 s on 4 vCPUs (Intel Xeon).", "Our DFT code, r²SCAN DFPT Γ-point phonons, permittivity and Born charges with their ground state (6 atoms, 7×7×7 k-mesh, further k-points of its own for the field's response): 22 s on 16 vCPUs (AMD EPYC).", "pydefect, finite-size charge corrections, 16 runs: 1 to 3 s each on 4 vCPUs, summing to 32 s.", "Its runs, timed or not, include those on the perfect crystal, and the semilocal search for the defect's structures."]}}